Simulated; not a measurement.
{"formula": "La3MgBi5", "space_group": "P6_3/mcm", "property": "Raman spectrum", "method": {"name": "harmonic modes at Γ, from force constants by displacements in r²SCAN+rVV10", "program": "The DFT code, with our own scripts for the modes and their symmetries", "known_error": "In our tests on 8 metals, half of 23 measured Raman lines were met within 2.1%, but three were 13 to 15% off."}, "notes": ["The lines' areas aren't calculated.", "The k-points can move a metal's low modes far: in our tests a denser mesh raised one by half in one metal, and made a large imaginary one real in another.", "The vibrations are calculated without spin–orbit coupling, which can shift them with such heavy atoms."], "caution": "Some of these results are doubtful; see the notes after them.", "structure": {"cell": {"a": 9.807, "c": 6.537}, "sites": [["La", "6g", 0.38, 0, 0.25], ["Mg", "2b", 0, 0, 0], ["Bi", "4d", "1/3", "2/3", 0], ["Bi", "6g", 0.7349, 0, 0.25]], "relaxed_in": "r²SCAN+rVV10", "starting_structure": "a calculated one from the Materials Project"}, "values": {"lines_allowed_by_symmetry": 10, "strongest_line_cm-1": null, "strongest_line_percent_of_area": null, "strongest_line_efficiency_1e-9_per_cm_per_sr": null, "total_efficiency_1e-9_per_cm_per_sr": null, "lines": [{"frequency_cm-1": 49, "symmetry": "E2g", "kinetic_energy_and_motion": "Bi 78%, La 22%"}, {"frequency_cm-1": 51, "symmetry": "E1g", "kinetic_energy_and_motion": "Bi 83%, La 17%"}, {"frequency_cm-1": 56, "symmetry": "E2g", "kinetic_energy_and_motion": "Bi 72%, La 28%"}, {"frequency_cm-1": 68, "symmetry": "E1g", "kinetic_energy_and_motion": "Bi 99%"}, {"frequency_cm-1": 77, "symmetry": "E2g", "kinetic_energy_and_motion": "Bi 88%"}, {"frequency_cm-1": 78, "symmetry": "A1g", "kinetic_energy_and_motion": "Bi 90%"}, {"frequency_cm-1": 102, "symmetry": "E2g", "kinetic_energy_and_motion": "La 71%, Bi 29%"}, {"frequency_cm-1": 102, "symmetry": "A1g", "kinetic_energy_and_motion": "La 90%"}, {"frequency_cm-1": 113, "symmetry": "E1g", "kinetic_energy_and_motion": "La 83%, Bi 17%"}, {"frequency_cm-1": 121, "symmetry": "E2g", "kinetic_energy_and_motion": "La 67%, Bi 33%"}], "optical_modes_by_where_symmetry_allows_them": {"Raman": "2A1g + 3E1g + 5E2g", "infrared": "3A2u + 5E1u", "neither Raman nor infrared": "3A2g + B1g + 4B1u + 2B2g + 2B2u + 4E2u"}}, "ground_state": {"method": "r²SCAN+rVV10", "program": "dft", "energy_above_hull_meV_per_atom": 46, "magnetic_order": "none"}, "notes_on_the_results": {"notes": ["In r²SCAN+rVV10 the crystal has no gap, so any laser would be in resonance.", "A separate calculation of its harmonic spectrum, by frozen waves, found no imaginary mode at its own wavevectors."]}, "run_times": {"this_property": ["r²SCAN+rVV10 finite-difference Γ-point phonons with their ground state (18 atoms, 200 k-points): 8.7 min on 16 vCPUs (AMD EPYC)."]}}